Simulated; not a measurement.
{"formula": "Li2TlReCl8", "space_group": "P-1", "property": "magnetic ground state among collinear orders", "method": {"name": "r²SCAN+rVV10", "program": "dft", "known_error": "On insulators without a U in our tests, it told rightly whether a magnet has a net moment or is an antiferromagnet in 124 of 135, missed measured ordered moments by 0.4 μB on average, and gave an order to 9 of 22 that really have none. Its competing phases and elements may have used any of our builds. Put on one zero, their energies agreed within 0.13 meV per atom in nine of ten, but about one magnetic run in fifty ended in another state."}, "notes": ["The moments are spins alone, and a site's is that within a sphere whose radius is about 0.4 of its atom's shortest bond. That holds only a third to three quarters of a 4d or 5d ion's spin.", "A label such as Cl3 counts that element's sites, in the structure's order.", "The values with spin–orbit coupling rest on a further run, with no atom moved and the spins started along c. All the others leave it out.", "Without a U, the gap in r²SCAN+rVV10 of a compound with moments on an open d shell can be several times too narrow.", "The magnetic orders were compared without spin–orbit coupling, which is strong on Re, and can change which is lowest."], "caution": "Some of these results are doubtful; see the notes after them.", "values": {"magnetic_order": "ferromagnetic", "kind_of_order_is_decided_in_this_method": false, "net_moment_μB_per_formula_unit": 2.0, "magnetisation_T": 0.081, "site_moments_μB": {"Tl": -0.18, "Re": 1.59, "Cl3": 0.07, "Cl4": -0.08}, "with_spin_orbit": {"sizes_of_spin_moments_μB": {"Tl": 0.17, "Re": 1.53}, "net_spin_moment_μB_per_formula_unit": 1.94}, "without_it_on_the_same_k_points": {"sizes_of_spin_moments_μB": {"Tl": 0.17, "Re": 1.58}, "net_spin_moment_μB_per_formula_unit": 2.0}, "list_of_orders": [{"order": "parallel spins", "energy_meV_per_magnetic_atom": 0}, {"order": "spins opposed in all of the Re–Re pairs at 6.21 Å, all at 6.26 Å and none at 8.06 Å", "energy_meV_per_magnetic_atom": 0.2}, {"order": "spins opposed in half of the Re–Re pairs at 6.21 Å, all at 6.26 Å and none at 8.06 Å", "energy_meV_per_magnetic_atom": 3.1}, {"order": "spins opposed in all of the Re–Re pairs at 6.21 Å, none at 6.26 Å and none at 8.06 Å", "energy_meV_per_magnetic_atom": 4.0}]}, "structure": {"cell": {"a": 6.209, "b": 6.256, "c": 8.06, "alpha": 68.93, "beta": 88.89, "gamma": 79.22}, "sites": [["Li", "2i", 0.4697, 0.3206, 0.192], ["Tl", "1a", 0, 0, 0], ["Re", "1b", 0, 0, 0.5], ["Cl", "2i", 0.0842, 0.2638, 0.2227], ["Cl", "2i", 0.1288, 0.2127, 0.6492], ["Cl", "2i", 0.35, 0.7667, 0.5276], ["Cl", "2i", 0.4205, 0.7292, 0.0725]], "relaxed_in": "r²SCAN+rVV10", "starting_structure": "a calculated one from the Alexandria database"}, "ground_state": {"method": "r²SCAN+rVV10", "program": "dft", "energy_above_hull_meV_per_atom": 69}, "notes_on_the_results": {"notes": ["By their coarse meshes of k-points, the list's energies can be several meV off.", "The magnetic order is undecided, since the lowest states are too close to rank with confidence. One of them has opposed spins and no net moment, and the values are for another.", "This is the lowest state found from 14 collinear starts. The list's distances and energies, per Re, are from rougher runs with fewer k-points, on the structure relaxed from parallel spins. With the full k-points, and relaxed only where that promised a gain, the best other state lies 0.1 meV per Re higher. The list leaves out further states, from +6.2 up."]}}